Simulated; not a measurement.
{"formula": "Hg3CdS4", "space_group": "I-42m", "property": "point defect", "of": {"defect": "Ho on Hg's site", "site": ["Hg", "4d", 0, 0.5, 0.25]}, "method": {"name": "r²SCAN+rVV10 supercell at one k-point, searched from several starting structures in PBEsol, corrected for its size, and set against HSE06's band edges, with the 4f electrons of Ho held in the core, as many as Ho³⁺ has", "program": "VASP 6.6.1, with our DFT code for the band edges and the permittivity, and pydefect 0.10.1 for the correction", "known_error": "This sort of defect wasn't checked systematically, but donors' levels deeper than 0.1 eV were 0.4 eV from measured ones on average, and anion vacancies' 0.6 eV; any level at which the 4f shell of Ho gains or loses an electron is missing, and so is any charge that needs one; formation energies were 0.5 eV off for Schottky and Frenkel pairs, nearly all in halides, and a like calculation of neutral oxygen vacancies was 0.8 eV off."}, "notes": ["The remaining notes are on the crystal's structure and ground state.", "The ground state's two gaps alone don't show whether spin–orbit coupling has inverted the bands."], "caution": "Some of these results are doubtful; see the notes after them.", "values": {"host_band_gap_eV": 0.82, "stable_charges": [1, 0], "transition_levels": [{"charges": "+1/0", "above_valence_band_eV": 0.82, "below_conduction_band_eV": 0.0, "kind": "shallow donor"}], "formation_energy_with_fermi_level_at_valence_band_top_eV": {"+1": -0.03, "0": 0.79}, "formation_energy_with_fermi_level_in_mid_gap_eV": 0.38, "growth_for_these_energies": {"favours_the_defect": "most", "chemical_potentials_from_elements_at_0_K_eV": {"Ho": -5.36, "Hg": 0.0}, "in_equilibrium_with": ["the phases into which the crystal would decompose, in its place", "elemental Hg", "solid CdS from the Materials Project", "solid Ho₂S₃ from the Materials Project"]}}, "structure": {"cell": {"a": 5.883, "c": 11.767}, "sites": [["Hg", "2a", 0, 0, 0], ["Hg", "4d", 0, 0.5, 0.25], ["Cd", "2b", 0, 0, 0.5], ["S", "8i", 0.2484, 0.2484, 0.3758]], "relaxed_in": "r²SCAN+rVV10", "starting_structure": "a calculated one from the Alexandria database"}, "ground_state": {"method": "r²SCAN+rVV10", "program": "our DFT code", "energy_above_hull_meV_per_atom": 35, "magnetic_order": "none"}, "notes_on_the_results": {"notes": ["Charges from +1 to −1 were calculated, in a supercell of 48 atoms whose images lie 11.0 Å apart. There, at one mean-value k-point, away from Γ, VASP relaxed nine defect structures with PBEsol, and then, with r²SCAN+rVV10, the best at each charge that the defect held. A relaxation stops, often at its first step in the second functional, once it is predicted to gain under 4 meV more in the first or 8 meV in the second, and that gain is counted. One that runs out of steps may have up to 50 meV left. The size correction (after Kumagai and Oba) uses a static permittivity of 18.3 to 18.4 by axis, from our DFT code's perturbation theory with r²SCAN. That functional gives this crystal a direct gap of only 0.24 eV, so the permittivity is a rough one, from a coarse k-mesh that avoids the points of high symmetry. Of two sites it is on the one that is lowest at a charge of +1, by 0.01 eV in PBEsol. Its other charges were started only there, and on another site its levels may differ.", "Aligned by the mean electrostatic potential, HSE06's valence-band top lies 0.33 eV below r²SCAN+rVV10's, and its conduction-band bottom 0.30 eV above r²SCAN+rVV10's, whose gap is 0.19 eV with the supercell's settings. These values leave out spin–orbit coupling, which narrows the ground state's gap by 0.05 eV. Unless it is said below, a deep level stays put while those edges move, so its depth changes by that edge's shift.", "The level (+1/0) is shallow: no deeper state of its electron was found by a search that began in PBEsol, and a hydrogen-like model with a calculated band mass of 0.07 free-electron masses binds it by under 0.01 eV.", "At a charge of +1, it has 4 S at 2.59 Å, where Hg had 4 S at 2.55 Å.", "These energies put the crystal 35 meV per atom above its competing phases of other formulas, so it is taken as level with them, which narrows the chemical potentials' range or fixes them.", "The 4f electrons of Ho are held in the core, so any band edge, level or trapping that they would bring is left out. At a charge of −1 the extra electrons spread widely from each of the search's usual starting structures that settled in PBEsol, whose conduction band lies too low. So three distorted starting structures were relaxed again at a k-point where that band lies 0.45 eV higher. The lowest structure that kept those electrons localised was relaxed in r²SCAN+rVV10 at the usual k-point, and kept them there too.", "With the Fermi level at the valence-band top, the formation energy is 3.71 eV at a charge of −1. By these runs that charge is never stable, and in a larger cell the defect may not keep it.", "With the Fermi level less than 0.03 eV above the valence-band top its energy is below zero, so it would form until it had pushed the Fermi level back.", "With so narrow a gap in r²SCAN the bands are far from parabolic, so the band mass is rough, and so is a shallow level's depth. Only the nearest neighbours are listed, so longer bonds may be left out.", "The remaining notes are on the crystal's structure and ground state.", "In r²SCAN+rVV10, a gap as narrow as this crystal's is often half the real one, or less."]}, "run_times": {"this_property": ["Our DFT code, r²SCAN single point, 2 runs (8 atoms): 7 s (200 k-points) and 10 s (75 k-points) on 4 vCPUs.", "Our DFT code, r²SCAN single point with band energies, 3 runs (8 atoms): from 7 s (147 k-points, bands at 3 k-points) to 22 s (147 k-points, bands at 70 k-points) on 4 vCPUs, summing to 37 s.", "Our DFT code, HSE06 single point (8 atoms, 75 k-points): 35 s on 16 vCPUs (AMD EPYC).", "Our DFT code, HSE06 single point with band energies (8 atoms, 75 k-points, bands at 3 k-points): 58 s on 16 vCPUs (AMD EPYC).", "Our DFT code, r²SCAN DFPT permittivity and Born charges with their ground state (8 atoms, 75 k-points): 9.1 min on 4 vCPUs (AMD EPYC).", "Our DFT code, r²SCAN DFPT Γ-point phonons with their ground state (8 atoms, 75 k-points): 7.1 min on 16 vCPUs (AMD EPYC).", "pydefect, finite-size charge corrections, 9 runs: 2 to 3 s each on 4 vCPUs, summing to 20 s.", "Its runs, timed or not, include those on the perfect crystal, and any on an element, but not those behind its hull of competing phases."]}}